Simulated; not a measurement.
{"formula": "YGa2Sb", "space_group": "P4/mmm", "property": "electric field gradients and quadrupole couplings", "method": {"name": "r²SCAN", "program": "dft", "known_error": "In our tests on 74 crystals, 83 quadrupole couplings of various elements lay typically 10% from the measured ones, and within 25% four times in five, though small ones can be far off."}, "notes": ["The gradients are for atoms at rest. Vzz is the tensor's principal value of largest size. A coupling is the size of eQVzz/h, for the isotope's tabulated quadrupole moment Q (Stone, IAEA, INDC(NDS)-0833, 2021).", "Spin–orbit coupling is left out, which can move the gradients at and beside Sb. In our tests it moved some heavy elements' by next to nothing, and Bi's in Bi₂Se₃ by over half."], "caution": "Some of these results are doubtful; see the notes after them.", "structure": {"cell": {"a": 4.505, "c": 4.329}, "sites": [["Y", "1a", 0, 0, 0], ["Ga", "2e", 0, 0.5, 0.5], ["Sb", "1c", 0.5, 0.5, 0]], "relaxed_in": "r²SCAN", "starting_structure": "a calculated one from the Alexandria database"}, "values": {"sites": {"Y": {"Vzz_1e21_V_per_m2": -2.21, "asymmetry": 0.0}, "Ga": {"Vzz_1e21_V_per_m2": -7.01, "asymmetry": 0.94, "isotope": "69Ga", "quadrupole_coupling_size_MHz": 29.0, "highest_NQR_line_MHz": 16.5}, "Sb": {"Vzz_1e21_V_per_m2": 12.6, "asymmetry": 0.0, "Vzz_axis": "along c", "isotope": "121Sb", "quadrupole_coupling_size_MHz": 166, "highest_NQR_line_MHz": 49.8}}}, "ground_state": {"method": "r²SCAN", "program": "dft", "energy_above_hull_meV_per_atom": 192, "magnetic_order": "none"}, "notes_on_the_results": {"notes": ["By Löwdin's projections, Sb's p orbital along the axis of Vzz holds 1.00 electrons, and the two across it 1.13 each on average. These counts move charge from anions to cations, so they compare only between sites with like neighbours, and to about 0.03 electron. In our tests an imbalance of under 0.2 electron followed the gradient poorly.", "At Y and Ga, a coarser mesh of k-points may change the gradient by up to a quarter, or by 0.04 × 10²¹ V/m² where it is small.", "Where the asymmetry is near 1, Vzz's sign and axis say little."]}, "run_times": {"this_property": ["r²SCAN single point with electric field gradients (4 atoms, 11,466 k-points): 16 s on 16 vCPUs (AMD EPYC).", "r²SCAN single point with electric field gradients (4 atoms, 4,212 k-points): 21 s on 4 vCPUs (AMD EPYC).", "r²SCAN single point (4 atoms, 2,420 k-points): 17 s on 4 vCPUs (AMD EPYC).", "Together these used 6.8 vCPU-minutes."]}}